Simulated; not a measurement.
{"formula": "ZnTa2O6", "space_group": "Pbcn", "property": "Seebeck coefficient against doping and temperature", "of": {"carriers": "electrons"}, "method": {"name": "Boltzmann equation at a constant relaxation time, on HSE06's bands with spin–orbit coupling, as our own script fitted them to its levels and r²SCAN's", "program": "The DFT code and BoltzTraP2 26.3.1", "known_error": "In our only tests with gaps over 1 eV in r²SCAN, on three oxides and TiCoSb, whose gaps reach 2.2 eV, it fell short of all 14 measured coefficients, typically by a third. Our checks add no k-points between the lines that a note describes, so a value can occasionally be off by several times what they show, above all where many bands cross near an edge, as in a supercell."}, "notes": ["Each mass is that of one parabolic band with as many electrons and the same conductivity or Seebeck coefficient.", "While one sign of carrier conducts, the coefficient depends on how the relaxation time changes with energy, and not on its length. The second set of values has scattering in proportion to the density of states, which in doped crystals missed measurements by more, nearly always falling short, and sometimes had the wrong sign.", "Doping only moves the Fermi level in the static crystal's bands, which is crude at 10²¹ per cm³. Phonon drag and polarons are left out, and whether the crystal can be so doped or so heated isn't calculated.", "The remaining notes are on the crystal's structure and ground state.", "In a wide-gap oxide of Ti, V, Nb, Ta, Mo or W, the gap in r²SCAN is typically 0 to 15% below the measured edge of absorption, by our tests."], "caution": "Some of these results are doubtful; see the notes after them.", "values": {"net_doping_per_cm3": [1e+18, 1e+19, 1e+20, 1e+21], "seebeck_coefficient_microvolt_per_K": {"300 K": [-612, -414, -218, -67], "600 K": [-694, -496, -300, -126], "900 K": [-745, -547, -350, -164]}, "seebeck_coefficient_with_scattering_by_density_of_states_microvolt_per_K": {"300 K": [-596, -398, -200, -22], "600 K": [-656, -458, -260, -78], "900 K": [-699, -501, -303, -116]}, "seebeck_coefficient_by_axis_microvolt_per_K": {"a": {"300 K": [-616, -418, -222, -75], "600 K": [-699, -501, -305, -128], "900 K": [-745, -547, -350, -160]}, "b": {"300 K": [null, null, null, null], "600 K": [null, null, null, null], "900 K": [null, null, null, null]}, "c": {"300 K": [-603, -404, -208, -34], "600 K": [-676, -477, -281, -114], "900 K": [-739, -541, -345, -172]}}, "conductivity_over_relaxation_time_1e18_per_ohm_m_s": {"300 K": [0.015, 0.15, 1.4, 11], "600 K": [0.012, 0.12, 1.2, 11], "900 K": [0.011, 0.11, 1.1, 9.6]}, "conductivity_over_relaxation_time_by_axis_1e18_per_ohm_m_s": {"a": {"300 K": [0.032, 0.32, 3.1, 27], "600 K": [0.028, 0.28, 2.8, 25], "900 K": [0.025, 0.25, 2.5, 22]}, "b": {"300 K": [null, null, null, null], "600 K": [null, null, null, null], "900 K": [null, null, null, null]}, "c": {"300 K": [0.012, 0.12, 1.1, 7.2], "600 K": [0.0089, 0.089, 0.86, 6.4], "900 K": [0.0072, 0.072, 0.71, 6.0]}}, "fermi_level_above_the_conduction_band_bottom_eV": {"300 K": [-0.13, -0.07, -0.01, 0.12], "600 K": [-0.31, -0.19, -0.07, 0.1], "900 K": [-0.51, -0.33, -0.15, 0.06]}, "conductivity_mass_in_electron_masses": {"300 K": [1.9, 1.9, 2.0, 2.5], "600 K": [2.3, 2.3, 2.3, 2.7], "900 K": [2.6, 2.6, 2.6, 2.9]}, "seebeck_mass_in_electron_masses": {"300 K": [2.5, 2.5, 2.4, 2.3], "600 K": [2.4, 2.4, 2.4, 2.4], "900 K": [2.3, 2.3, 2.3, 2.3]}, "highest_power_factor_over_relaxation_time_1e10_W_per_m_K2_s": {"300 K": 7.3, "600 K": 17, "900 K": 26}, "doping_at_that_power_factor_per_cm3": {"300 K": 2e+20, "600 K": 7e+20, "900 K": 1e+21}, "seebeck_coefficient_at_that_power_factor_microvolt_per_K": {"300 K": -166, "600 K": -146, "900 K": -164}, "gap_of_these_bands_eV": 4.6}, "structure": {"cell": {"a": 4.707, "b": 17.119, "c": 5.059}, "sites": [["Zn", "4c", 0, 0.1022, 0.25], ["Ta", "4c", 0, 0.444, 0.25], ["Ta", "4c", 0, 0.7802, 0.25], ["O", "8d", 0.2187, 0.4646, 0.5719], ["O", "8d", 0.2299, 0.1286, 0.5987], ["O", "8d", 0.239, 0.2106, 0.0738]], "relaxed_in": "r²SCAN", "starting_structure": "a measured one from the Crystallography Open Database"}, "ground_state": {"method": "r²SCAN", "program": "dft", "energy_above_hull_meV_per_atom": 0, "magnetic_order": "none"}, "notes_on_the_results": {"notes": ["The bands are r²SCAN's, corrected by a fit to HSE06's own levels at 36 k-points. Near the edges the fit misses a point that is left out of it by about 5 meV, on average.", "The bands have a gap of 4.60 eV, against a gap of 3.44 eV in r²SCAN with spin–orbit coupling.", "The sums count the calculated bands' states within 1.2 eV of the band edges, with BoltzTraP2's limit on the Fermi function's argument (fd._FD_XMAX) set to 60. For the second set, our script finds the mean squared velocity at each energy in bins of 0.005 meV, on up to eight randomly shifted k-meshes.", "BoltzTraP2 interpolated the bands from 504 k-points that symmetry leaves distinct, and misses further points near the edges by about 2 meV. The crystal's lattice planes lie up to 17.1 Å apart, so each k-point near a band edge was put on a line of 16 across the zone, at right angles to those planes. As a check, the sums were repeated with lines of half as many, and with a Fourier series that is smoother from one line to the next, each time with other random shifts. That changes the given tables of Seebeck coefficients and conductivities by 5% or less, with a coefficient's size taken as at least 86 μV/K and at most 500. Any that it changes by over 5%, or doesn't give, is null, as is an axis's coefficient wherever its conductivity is. So is any mass or power factor that rests on one, or itself changes by over 10%, or whose best doping isn't settled. The values along an axis are null wherever it conducts under 2% as well as the best, since the fit's errors of a few meV can exceed the bands' own dispersion along it.", "The values without an axis are for grains of all orientations side by side. It can conduct under 5% as well along b as it does at best, so the coefficient there is of little use.", "The highest power factor is sought among the dopings of 10¹⁷ to 10²¹ per cm³ that give the coefficient the carriers' own sign, and leave the Fermi level within 0.5 eV of the gap. At 900 K it is still rising at one of those limits."]}, "run_times": {"this_property": ["r²SCAN+SOC single point with band energies, 14 runs (36 atoms, 24 k-points): from 20 s (bands at 6 k-points) to 4.0 min (bands at 47 k-points) on 16 vCPUs, summing to 22 min.", "Gaussian-process model of a hybrid's correction to the bands, 3 runs: 1 to 2 s each on 4 vCPUs (Intel Xeon), summing to 5 s.", "HSE06+SOC single point with band energies, 5 runs (36 atoms, 12 k-points, bands at 6 k-points, light settings): 2.3 to 2.8 min each on 32 vCPUs (AMD EPYC), summing to 12 min.", "BoltzTraP2, band interpolation and Boltzmann transport, 3 runs (36 atoms, 28 bands): from 19 s (277 irreducible k-points) to 43 s (504 irreducible k-points) on 4 vCPUs (AMD EPYC), summing to 1.7 min.", "Together these used 13 vCPU-hours."]}}